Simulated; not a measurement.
{"formula": "Ba2ZrTiO6", "space_group": "Fm-3m", "property": "point defect", "of": {"defect": "F on O's site"}, "method": {"name": "r²SCAN supercell at one k-point, searched from several starting structures in PBEsol, relaxed in VASP, given its energies by single points in our DFT code, corrected for its size, and set against HSE06's band edges", "program": "VASP 6.6.1 for the supercells' structures, with our DFT code for their energies, our DFT code for the band edges and the permittivity, and pydefect 0.10.1 for the correction", "known_error": "Twenty donors' levels were 0.15 eV from measured ones on average, but the seven deeper than 0.1 eV were 0.4 off and the worst 1.4; formation energies were 0.5 eV off for Schottky and Frenkel pairs, nearly all in halides, and a like calculation of neutral oxygen vacancies was 0.8 eV off. All those tests but the oxygen vacancies' had VASP's energies for the supercells, and not our DFT code's. The cells weren't relaxed again in our DFT code, which would usually change the energies only slightly. A capture's relaxation and emission peak are more sensitive to that."}, "notes": ["Charges from +1 to −1 were calculated, in a supercell of 60 atoms whose images lie 10.0 Å apart. There, at one mean-value k-point, away from Γ, VASP relaxed seven defect structures with PBEsol, and then, with r²SCAN, the best at each charge that the defect held. A relaxation stops, often at its first step in the second functional, once it is predicted to gain under 4 meV more in the first or 8 meV in the second, and that gain is counted. One that runs out of steps may have up to 50 meV left. The size correction (after Kumagai and Oba) uses a static permittivity of 130.", "Only the nearest neighbours are listed, so longer bonds may be left out. In such a compound of Ti, HSE06's gap may be too wide as well as too narrow, and the levels' depths err with it. The edges' error also passes into the formation energies of charged states, and of those with a shallow or localised carrier.", "The remaining notes are on the crystal's structure and ground state.", "The gap in r²SCAN is typically 20 to 30% too narrow, by our tests."], "caution": "Some of these results are doubtful; see the notes after them.", "values": {"host_band_gap_eV": 3.87, "stable_charges": [1, 0], "further_charges_may_be_stable": true, "transition_levels": [{"charges": "+1/0", "above_valence_band_eV": 3.67, "below_conduction_band_eV": 0.19, "kind": "electron localised at the defect"}], "formation_energy_with_fermi_level_at_valence_band_top_eV": {"+1": -3.37, "0": 0.3}, "formation_energy_with_fermi_level_in_mid_gap_eV": -1.44, "growth_for_these_energies": {"favours_the_defect": "most", "chemical_potentials_from_elements_at_0_K_eV": {"F": -5.39, "O": -4.83}, "in_equilibrium_with": ["solid BaZrO₃ from the Materials Project", "solid BaF₂ from the Materials Project", "solid TiO from the Materials Project"]}, "unpaired_electrons": {"+1": 0, "0": 1}, "capture_of_a_carrier": {"charge_before": 0, "captures": "hole", "zero_phonon_line_eV": 3.67, "relaxation_energy_eV": 0.84, "mean_phonon_energy_meV": 82, "huang_rhys_factor": 10.1, "classical_barrier_to_nonradiative_capture_eV": 2.41, "emission_peak_if_radiative_eV": 2.84, "emission_width_at_300_K_eV": 0.64}}, "structure": {"cell": {"a": 8.191}, "sites": [["Ba", "8c", 0.25, 0.25, 0.25], ["Zr", "4a", 0, 0, 0], ["Ti", "4b", 0.5, 0.5, 0.5], ["O", "24e", 0.2573, 0, 0]], "relaxed_in": "r²SCAN", "starting_structure": "a calculated one from the Open Quantum Materials Database"}, "ground_state": {"method": "r²SCAN", "program": "our DFT code", "energy_above_hull_meV_per_atom": 1, "magnetic_order": "none"}, "notes_on_the_results": {"notes": ["Aligned by the mean electrostatic potential, HSE06's valence-band top lies 0.72 eV below r²SCAN's, and its conduction-band bottom 0.39 eV above r²SCAN's, whose gap is 2.76 eV with the supercell's settings. Unless it is said below, a deep level stays put while those edges move, so its depth changes by that edge's shift.", "The formation energies and levels are from single points in our DFT code with r²SCAN, at the same k-point, on the structures that VASP relaxed: the perfect cell's and the defect's at a charge of +1, and also as the trapped electron distorts it. The elements' energies are our DFT code's too, as the chemical potentials are. The structures, the spins, the orbitals that decide which states count and the relaxation that follows a capture are VASP's. So are r²SCAN's own gap and band edges above, and the energy by which the perfect crystal traps a carrier, which therefore compares only roughly with the energies here.", "At the level (+1/0) the electron is localised on a single Ti (one with 1 F and 5 O neighbours). Its energy is taken from the orbital that it fills, in the distorted cell with that orbital empty, since r²SCAN would spread it out, and moves with the conduction-band bottom from r²SCAN to HSE06. It isn't known whether the defect can turn negative, since no starting structure put a second electron into the first one's distortion.", "At a charge of +1, it has 1 Ti at 2.19 Å, 1 Zr at 2.21 Å and 4 Ba at 2.92 Å, where O had 1 Ti at 1.99 Å, 1 Zr at 2.11 Å and 4 Ba at 2.90 Å. At a charge of 0 the defect has the localised electron. 80% of its orbital is on one Ti. The Ti's 5 bonds to O, of 1.83 to 1.97 Å, lengthen by between 0.02 and 0.13 Å, and its bond to F, of 2.19 Å, shortens by 0.05 Å.", "At a charge of 0 the defect can capture a hole from the valence-band top, which frees 3.67 eV. The atoms then move, by 1.3 amu^½ Å in mass-weighted distance, and give 0.84 eV to phonons, so the emission peaks at 2.84 eV. Of that relaxation, 0.35 eV is the correction for the cell's size, mostly for the ions' polarisation beyond it. The motion and its forces are only those within the cell. By the forces that set off that motion, the phonons' mean energy is 82 meV, and so the Huang–Rhys factor is 10. That makes the band 0.62 eV wide at half its height in the cold, and 0.64 eV at 300 K. The two states' parabolas cross 2.4 eV up, which is the classical barrier to capture without light. Any error in HSE06's gap passes into these energies. Stiff modes rule the phonons' mean energy, so the Huang–Rhys factor is a lower bound. The hole is taken from its band's edge, though by this method it first traps itself in this crystal, by 0.27 eV, which would lower the zero-phonon line by as much. In our tests in GaN, this method's emission peaks were 0.15 to 0.9 eV too low.", "At a charge of −1 the extra electrons spread widely from each of the search's usual starting structures that settled in PBEsol, whose conduction band lies too low. So three distorted starting structures were relaxed again at a k-point where that band lies 0.11 eV higher. None gave a settled structure with those electrons localised in the gap. A DX centre isn't ruled out.", "F₂ and O₂ are taken as no richer than at 1000 K and 1 bar, and all else is at 0 K. With the Fermi level less than 3.37 eV above the valence-band top its energy is below zero, so it would form until it had pushed the Fermi level back."]}, "run_times": {"this_property": ["Our DFT code, r²SCAN single point, 4 runs: from 6 s (10 atoms, 4×4×4 k-mesh) to 39 s (60 atoms, 1 k-point, charged cell) on 4 vCPUs, summing to 1.7 min.", "Our DFT code, HSE06 single point (10 atoms, 4×4×4 k-mesh): 10 s on 16 vCPUs (AMD EPYC).", "Our DFT code, r²SCAN single point with band energies, 2 runs (10 atoms, 5×5×5 k-mesh): 5 s (bands at 4 k-points) and 7 s (bands at 16 k-points) on 4 vCPUs.", "Our DFT code, r²SCAN DFPT Γ-point phonons, permittivity and Born charges with their ground state (10 atoms, 5×5×5 k-mesh, further k-points of its own for the field's response): 14 s on 16 vCPUs (AMD EPYC).", "pydefect, finite-size charge corrections, 13 runs: 2 to 5 s each on 4 vCPUs, summing to 33 s.", "Its runs, timed or not, include those on the perfect crystal, and any on an element, but not those behind its hull of competing phases."]}}